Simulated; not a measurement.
{"formula": "Ag(O2)F", "space_group": "C222_1", "property": "Bader charges", "method": {"name": "r²SCAN, with Bader's analysis of the density", "program": "our DFT code", "known_error": "In our tests on over 100 crystals, our DFT code's and VASP's mean charges of an element differed by 0.01 e in the median, and by about 0.3 e at most, in perchlorates, where our DFT code's match a calculation with all the electrons."}, "notes": ["A Bader charge is not an oxidation state: in a salt it's usually smaller, and in an alloy it also counts how the atoms share the space.", "Our own script averages the atoms' charges, and gives any maximum of the density on a bond between two like atoms of a non-metal or metalloid to those atoms.", "The remaining notes are on the crystal's structure and ground state.", "Where the moments lie on non-metals, the gap in r²SCAN can be far narrower than a hybrid functional's.", "r²SCAN can choose the wrong magnetic order, or give one to a crystal that really has none."], "caution": "The crystal's structure or ground state is in some doubt; see the notes after the results.", "values": {"mean_charges_e": {"Ag": 0.96, "O": -0.11, "F": -0.74}, "mean_basin_volumes_Å3": {"Ag": 18.1, "O": 13.1, "F": 13.6}}, "structure": {"cell": {"a": 4.325, "b": 12.856, "c": 4.155}, "sites": [["Ag", "4b", 0, 0.1715, 0.25], ["O", "8c", 0.242, 0.0458, 0.546], ["F", "4b", 0, 0.7463, 0.25]], "relaxed_in": "r²SCAN", "starting_structure": "a calculated one from the Open Quantum Materials Database"}, "ground_state": {"method": "r²SCAN", "program": "our DFT code", "energy_above_hull_meV_per_atom": 69, "magnetic_order": "antiferromagnetic"}, "notes_on_the_results": {"notes": ["The remaining notes are on the crystal's structure and ground state.", "The crystal's relaxation began in space group P2_1 with 8 atoms in the primitive cell, and ended within 0.03 Å of the higher symmetry of space group C222_1.", "Only estimates put some other structures of this formula higher, so one may still be lower. They rest partly on a stored DFT result in our DFT code's r²SCAN+D3, shifted by a fit to the scale of our DFT code's r²SCAN, and partly on a structure that a learned potential relaxed, and DFT didn't."]}, "run_times": {"this_property": ["Our DFT code, r²SCAN single point with Bader charges (8 atoms, 324 k-points, spin-polarised): 41 s on 16 vCPUs (AMD EPYC)."]}}